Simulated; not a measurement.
{"formula": "CaCdSn", "space_group": "P-62m", "property": "relaxed structure and formation energy", "method": {"name": "r²SCAN", "program": "dft", "known_error": "On alloys and other crystals with few anions or none in our tests, it missed measured formation enthalpies by 0.05 eV per atom and volumes by 1.5% on average. Its competing phases and elements may have used one too. Put on one zero, their energies agreed within 0.13 meV per atom in nine of ten, but about one magnetic run in fifty ended in another state."}, "notes": ["A learned potential took the relaxation's first steps, and DFT finished it. No distortion of lower symmetry was looked for, except any that an order of spins or orbitals brings, so the crystal may be unstable against one.", "The values with spin–orbit coupling rest on a further run, with no atom moved. All the others leave it out.", "The hull is built from a list of measured and predicted phases of these elements, in the same method. Most of those were relaxed by a learned potential and then loosely by DFT, which in a few left the potential's cell as it was.", "The states at the Fermi level are averaged over about 0.1 eV.", "A label such as Sn1 counts that element's sites, in the structure's order.", "The formation energy is relative to fcc Ca, hcp Cd and grey Sn.", "A real form can lie above another if it is made at high pressure or temperature. DFT can also misrank two forms, as r²SCAN puts rutile above anatase, and hcp Co above bcc.", "r²SCAN puts grey tin, the reference for Sn, about 0.1 eV per atom too far below white tin, the metal (against the real difference in Mehl et al., arXiv:2010.07168). So a metal's formation energy can be about 0.1 eV too high for each Sn atom, as our fit to measured intermetallics also finds, with a wide scatter. That changes its energy above the hull only where elemental Sn is a competing phase."], "structure": {"cell": {"a": 7.664, "c": 4.686}, "sites": [["Ca", "3f", 0.4251, 0, 0], ["Cd", "3g", 0.7478, 0, 0.5], ["Sn", "1a", 0, 0, 0], ["Sn", "2d", "1/3", "2/3", 0.5]], "relaxed_in": "r²SCAN", "before_relaxation": {"source": "a calculated one from the Materials Project", "space_group": "P-62m", "cell": {"a": 7.678, "c": 4.686}, "sites": [["Ca", "3f", 0.4249, 0, 0], ["Cd", "3g", 0.7479, 0, 0.5], ["Sn", "1a", 0, 0, 0], ["Sn", "2d", "1/3", "2/3", 0.5]]}}, "values": {"formation_energy_eV_per_atom": -0.584, "energy_above_hull_meV_per_atom": 14, "cohesive_energy_eV_per_atom": 2.72, "band_gap_eV": 0.0, "states_at_fermi_level_per_eV_per_atom": 0.11, "unenhanced_sommerfeld_coefficient_mJ_per_K2_per_mol_of_atoms": 0.25, "density_g_per_cm3": 5.67, "volume_Å3_per_atom": 26.48, "magnetic_order": "none", "formation_energy_with_spin_orbit_eV_per_atom": -0.586, "band_gap_with_spin_orbit_eV": 0.0, "states_at_fermi_level_with_spin_orbit_per_eV_per_atom": 0.11, "dimensions_of_bonding": 3, "is_polar": false, "nearest_neighbours_Å": {"Cd–Sn": 2.92, "Ca–Sn": 3.26}, "neighbours": {"Ca": "5 Sn (1 at 3.26 and 4 at 3.27 Å), 6 Cd (2 at 3.41 and 4 at 3.68 Å) and 4 Ca at 3.96 Å", "Cd": "4 Sn (2 at 2.92 and 2 at 3.04 Å), 2 Cd at 3.35 Å and 6 Ca (2 at 3.41 and 4 at 3.68 Å)", "Sn1": "6 Cd at 3.04 Å and 3 Ca at 3.26 Å", "Sn2": "3 Cd at 2.92 Å and 6 Ca at 3.27 Å"}, "lowest_mixture_of_other_formulas": [{"formula": "Ca3Cd4Sn2", "space_group": "C2/m", "share_of_atoms": 0.75, "formation_energy_eV_per_atom": -0.502, "structure_is_from": "Alexandria"}, {"formula": "CaSn2", "space_group": "R-3m", "share_of_atoms": 0.25, "formation_energy_eV_per_atom": -0.548, "structure_is_by_analogy": true}], "energy_above_that_mixture_meV_per_atom": -71}, "notes_on_the_results": {"notes": ["The crystal lies 14 meV per atom above another structure of this formula, one built by analogy with a form of CaHgSn, in space group P6_3mc. That structure has a formation energy of −0.599 eV per atom and 26.5 Å³ per atom, and is listed with 6 atoms in its primitive cell. On its own mesh of k-points, that structure's gap is zero in r²SCAN.", "The relaxed crystal is itself among the listed phases, one from the Materials Project, and the Materials Project or the COD lists a sample in its space group.", "No lower state came from starting with parallel spins.", "It has no gap, as the valence and conduction bands overlap, by at least 0.21 eV.", "With spin–orbit coupling it has no gap, as the valence and conduction bands overlap by at least 0.26 eV. Without it there is none, as they overlap by at least 0.21 eV. The two overlaps come from different k-points, so a change in them needn't all be the coupling's."]}, "run_times": {"relaxation_and_ground_state": ["r²SCAN single point, 5 runs (9 atoms): from 15 s (45 k-points, spin-polarised) to 28 s (539 k-points) on 4 vCPUs (AMD EPYC), summing to 1.8 min.", "r²SCAN relaxation (9 atoms, 200 k-points, 5 steps): 32 s on 4 vCPUs (AMD EPYC).", "r²SCAN single point with band energies, 2 runs (9 atoms, 225 k-points): 15 s (bands at 108 k-points) and 21 s (bands at 298 k-points) on 16 vCPUs.", "r²SCAN single point with band energies, 2 runs (9 atoms, 225 k-points): 26 s (bands at 37 k-points) and 27 s (bands at 43 k-points) on 4 vCPUs (AMD EPYC).", "r²SCAN single point with density of states (9 atoms, 96 k-points, 768-point k-mesh for the density of states): 30 s on 4 vCPUs (AMD EPYC).", "r²SCAN+SOC single point with density of states (9 atoms, 96 k-points, 768-point k-mesh for the density of states): 33 s on 16 vCPUs (AMD EPYC).", "r²SCAN+SOC single point with band energies (9 atoms, 96 k-points, bands at 12 k-points): 18 s on 16 vCPUs (AMD EPYC).", "Together these used 38 vCPU-minutes."]}}